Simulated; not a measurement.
{"formula": "Rb3Ce2PaS6", "space_group": "C2/m", "property": "magnetic ground state among collinear orders", "method": {"name": "r²SCAN+rVV10", "program": "dft", "known_error": "On compounds of Ce, Yb and the actinides in our tests, it told rightly whether a magnet has a net moment or is an antiferromagnet in 29 of 41, and gave moments to 30 of 43 that have no magnetic order. Its competing phases and elements may have used any of our builds. Put on one zero, their energies agreed within 0.13 meV per atom in nine of ten, but about one magnetic run in fifty ended in another state."}, "notes": ["The moments are spins alone, and a site's is that within a sphere whose radius is about 0.4 of its atom's shortest bond.", "The values with spin–orbit coupling rest on a further run, with no atom moved and the spins started along c. All the others leave it out. A small change in Ce's spin doesn't show that the coupling matters little.", "The polarisation is averaged over about 0.1 eV.", "Few compounds of Pa have been made, so a missing competing phase is likelier than usual.", "r²SCAN leaves the 4f electron of trivalent Ce at the Fermi level, which can make an insulator a metal. A partly filled 4f shell has several states in r²SCAN, and a calculation can end in one that is up to 0.1 eV per atom above the lowest.", "A partly filled 5f shell has several states in r²SCAN, and a calculation can end in one that is up to 0.1 eV per atom above the lowest, with another gap and another ranking of the magnetic orders.", "The moments on protactinium are the spins alone, without the orbital moment, which opposes the spin and is usually as large or larger. The real moments on protactinium, and their order, may be quite different, or they may vanish.", "r²SCAN+rVV10 can give a metal moments that are too large, or that the real one lacks, and can choose the wrong order.", "The moment on Ce is the spin alone, without the orbital moment, which opposes the spin and is usually larger."], "caution": "Some of these results are doubtful; see the notes after them.", "structure": {"cell": {"a": 7.265, "b": 12.576, "c": 7.997, "beta": 107.66}, "sites": [["Rb", "2a", 0, 0, 0], ["Rb", "4g", 0, 0.3309, 0], ["Ce", "4h", 0, 0.1674, 0.5], ["Pa", "2d", 0, 0.5, 0.5], ["S", "4i", 0.2433, 0, 0.6997], ["S", "8j", 0.2283, 0.3392, 0.7003]], "relaxed_in": "r²SCAN+rVV10", "starting_structure": "a calculated one from the Alexandria database"}, "values": {"magnetic_order": "ferromagnetic", "kind_of_order_is_decided_in_this_method": false, "net_moment_μB_per_formula_unit": 3.96, "magnetisation_T": 0.13, "site_moments_μB": {"Ce": 1.11, "Pa": 1.13}, "spin_polarisation_at_fermi_level_percent": 87, "with_spin_orbit": {"sizes_of_spin_moments_μB": {"Ce": 1.1, "Pa": 1.0}, "net_spin_moment_μB_per_formula_unit": 3.85}, "without_it_on_the_same_k_points": {"sizes_of_spin_moments_μB": {"Ce": 1.11, "Pa": 1.13}, "net_spin_moment_μB_per_formula_unit": 3.99}, "list_of_orders": [{"order": "spins opposed in 2/3 of the Pa–Pa pairs at 7.26 Å, none of the Ce–Ce pairs at 7.99 Å and all of the Ce–Pa pairs at 4.18 Å", "energy_meV_per_magnetic_atom": -19.5}, {"order": "spins opposed in none of the Pa–Pa pairs at 7.26 Å, all of the Ce–Ce pairs at 7.99 Å and none of the Ce–Pa pairs at 4.18 Å", "energy_meV_per_magnetic_atom": -0.5}, {"order": "parallel spins", "energy_meV_per_magnetic_atom": 0}, {"order": "Ce opposed to Pa (spins opposed in none of the Pa–Pa pairs at 7.26 Å, none of the Ce–Ce pairs at 7.99 Å and all of the Ce–Pa pairs at 4.18 Å)", "energy_meV_per_magnetic_atom": 75}]}, "ground_state": {"method": "r²SCAN+rVV10", "program": "dft", "energy_above_hull_meV_per_atom": 28}, "notes_on_the_results": {"notes": ["By their coarse meshes of k-points, the list's energies can be several meV off.", "The magnetic order is undecided, since the states that were compared may fill their orbitals differently. The values are for the one that ends lowest.", "This is the lowest state found from 12 collinear starts. The list's distances and energies, per Ce or Pa atom, are from rougher runs with fewer k-points, on the structure relaxed from parallel spins. With the two compared states relaxed and with the full k-points, the best other state lies 50 meV per Ce or Pa atom higher. The list leaves out further states, from +6.9 up.", "The list has an opposed order 19.5 meV per Ce or Pa atom below parallel spins, and no final run has, so they probably reached different fillings of the orbitals. So the order is in doubt, and the final runs' difference needn't be a coupling of the spins.", "The minority spin has a gap of 3.13 eV, with the Fermi level within 0.05 eV of its upper edge. r²SCAN puts the filled 5f levels of protactinium too high and the empty ones too low, which can close a gap, and then makes its magnetic order and spin polarisation unreliable."]}}